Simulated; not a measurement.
{"formula": "La2Sn3Bi3", "space_group": "Pmmm", "property": "optical response and colour of a metal", "method": {"name": "r²SCAN+rVV10", "program": "dft", "known_error": "In our tests on 21 metals, its reflectance near 633 nm missed the measured one by 4 percentage points in the median, but by 19 to 28 in copper, TiN and AuAl₂, and in an earlier test by 38 in VN."}, "notes": ["The spectrum is that of independent particles, without local fields or spin–orbit coupling. The free electrons' damping isn't calculated, but taken as 0.1 eV. The transitions between bands are smeared by 0.1 eV, and their lifetimes, which would smooth peaks and dips, are left out.", "A reflectance is a flat surface's at normal incidence, and the colour is that of its mirror reflection in daylight. They and ε are means over polarisations. The film is free-standing and has that mean ε, and the sunlight is AM1.5G. The sphere is far smaller than the wavelength, and a value for a range is a mean over photon energy.", "r²SCAN+rVV10 misplaces the f levels of La, so the transitions from or to them are unreliable.", "The lowest plasmon is taken as the first energy at which ε₁ rises through zero with an ε₂ under 2, or under 5 if that zero is sharp. The strongest peak of energy loss can lie far higher. Over 8 eV ε₁ often grazes zero, so the plasmon can be many eV wide, and another zero could have counted. Its energy hasn't been tested against measurement."], "values": {"unscreened_plasma_energy_of_free_electrons_eV": 6.39, "least_unscreened_plasma_energy_over_polarisations_eV": 5.7, "polarisation_of_plasmon_and_onset": "along b", "lowest_plasmon_eV": 13.0, "interband_onset_eV": null, "reflectance_percent": {"450 nm": 64, "550 nm": 66, "633 nm": 66, "650 nm": 66}, "permittivity_at_633_nm": {"ε1": -11, "ε2": 22}, "interband_ε2": {"0.5 eV": 110, "0.75 eV": 68, "1 eV": 33, "1.25 eV": 21, "1.5 eV": 20, "2 eV": 22, "3 eV": 14, "5 eV": 6.1}, "plasmonic_quality_−ε1/ε2_at_633_nm": 0.5, "colour_CIELAB": {"L*": 85, "a*": 0, "b*": 2, "C*": 2}, "sunlight_absorbed_by_an_opaque_piece_percent": 27, "daylight_through_a_10_nm_film_percent": 20, "width_of_hyperbolic_range_eV": 0.0, "absorption_of_a_small_sphere_in_water_um2_per_um3": {"400 to 700 nm": 14, "700 to 1350 nm": 3.5}, "mean_interband_ε2_from_800_to_2500_nm": 44}, "structure": {"cell": {"a": 4.829, "b": 5.059, "c": 9.536}, "sites": [["La", "2q", 0, 0, 0.2473], ["Sn", "1e", 0, 0.5, 0], ["Sn", "2t", 0.5, 0.5, 0.2391], ["Bi", "1b", 0.5, 0, 0], ["Bi", "1d", 0.5, 0, 0.5], ["Bi", "1g", 0, 0.5, 0.5]], "relaxed_in": "r²SCAN+rVV10", "starting_structure": "a calculated one from the Alexandria database"}, "ground_state": {"method": "r²SCAN+rVV10", "program": "dft", "energy_above_hull_meV_per_atom": 62, "magnetic_order": "none"}, "notes_on_the_results": {"notes": ["The free electrons' plasma energy is 6.39 eV (6.4 along a, 7.0 along b and 5.7 along c). The plasmon is given for light polarised along b, where the crystal conducts best. With the transitions between bands, the lowest plasmon lies at 13.00 eV, where that polarisation's ε₁ rises through zero and ε₂, with the free electrons' part, is 0.55.", "For light polarised along b, the ε₂ of the transitions between bands is already over 1 at 0.3 eV, the lowest energy that is looked at, so no onset is given. A clear window, in which it stays under 1 just above the plasmon, is looked for only where the plasmon lies under 5 eV.", "The absorption of a small sphere of it in water has no strong, clear peak between 0.5 and 5 eV, but rises to 87 μm² per μm³ by 5 eV. The sphere's plasmon needs ε₁ near −3.5 and a small ε₂.", "The remaining notes are on the crystal's structure and ground state.", "Another structure of this formula, one from Alexandria in space group Pmmm too but with its atoms arranged differently, lies 5 meV per atom below the crystal."]}, "run_times": {"this_property": ["r²SCAN+rVV10 single point with independent-particle optics (8 atoms, 280 k-points, 140-point k-mesh for the optics, 145 bands, k·p interpolation between the k-points): 2.5 min on 4 vCPUs (Intel Xeon)."]}}